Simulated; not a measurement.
{"formula": "In3AlP4", "space_group": "P-43m", "property": "point defect", "of": {"defect": "Sn on In's site"}, "method": {"name": "HSE06 supercell at one k-point, with the atoms held where r²SCAN left them after a search in PBEsol, and corrected for its size", "program": "VASP 6.6.1, with our DFT code for the band gap and the permittivities, and pydefect 0.10.1 for the correction", "known_error": "Twenty donors' levels were 0.13 eV from measured ones on average, but the eight deeper than 0.1 eV were 0.3 off and the worst 1.2."}, "notes": ["Charges from +1 to −1 were calculated, in a supercell of 48 atoms whose images lie 10.0 Å apart. There, at one mean-value k-point, away from Γ, VASP relaxed eight defect structures with PBEsol, and then, with r²SCAN, the best at each charge that the defect held. A relaxation stops, often at its first step in the second functional, once it is predicted to gain under 4 meV more in the first or 8 meV in the second, and that gain is counted. One that runs out of steps may have up to 50 meV left. The size correction (after Kumagai and Oba) uses a static permittivity of 11.7.", "Only the nearest neighbours are listed, so longer bonds may be left out.", "A shallow level's depth isn't the hybrid's own, since the model takes its mass and permittivity from the study in r²SCAN.", "The remaining notes are on the crystal's structure and ground state.", "The gap in r²SCAN is typically 20 to 30% too narrow, by our tests."], "structure": {"cell": {"a": 5.793}, "sites": [["In", "3c", 0, 0.5, 0.5], ["Al", "1a", 0, 0, 0], ["P", "4e", 0.2386, 0.2386, 0.2386]], "relaxed_in": "r²SCAN", "starting_structure": "a calculated one from the Alexandria database"}, "values": {"host_band_gap_eV": 2.0, "stable_charges": [1, 0], "transition_levels": [{"charges": "+1/0", "above_valence_band_eV": 1.99, "below_conduction_band_eV": 0.02, "kind": "shallow donor"}]}, "ground_state": {"method": "r²SCAN", "program": "our DFT code", "energy_above_hull_meV_per_atom": 9, "magnetic_order": "none"}, "notes_on_the_results": {"notes": ["VASP then ran HSE06 on three of the defect's structures and on the perfect cell, with the atoms held. Those are the states that were stable in r²SCAN or might become so, and the hybrid hasn't tested any other charge. The valence-band top is the perfect cell's highest level, moved by r²SCAN's step from its k-point to the true top, and the gap of 2.0 eV is HSE06's by our DFT code.", "As the Fermi level rises through the gap, the defect's charge goes from +1 to 0. (+1/0) is shallow: no deeper state of its electron was found, and a hydrogen-like model with a calculated band mass of 0.16 free-electron masses binds it by roughly 0.016 eV. No negative state was found to be stable in the gap (though the crossing (+1/−1) lies only 0.22 eV inside the conduction band).", "Counting from the valence-band top, the study from r²SCAN's energies, in the same gap, has (+1/0) shallow, about 0.016 eV from the conduction-band bottom by a hydrogen-like model.", "At a charge of +1, it has 4 P at 2.52 Å, where In had 4 P at 2.55 Å."]}, "run_times": {"this_property": ["Our DFT code, r²SCAN single point (8 atoms, 54 k-points): 5 s on 4 vCPUs (AMD EPYC).", "Our DFT code, HSE06 single point with band energies (8 atoms, 54 k-points, bands at 1 k-point): 16 s on 16 vCPUs (AMD EPYC).", "Our DFT code, r²SCAN single point with band energies (8 atoms, 5×5×5 k-mesh, bands at 4 k-points): 6 s on 4 vCPUs (AMD EPYC).", "Our DFT code, r²SCAN DFPT Γ-point phonons, permittivity and Born charges with their ground state (8 atoms, 5×5×5 k-mesh, further k-points of its own for the field's response): 20 s on 16 vCPUs (AMD EPYC).", "pydefect, finite-size charge corrections, 9 runs: 2 s each on 4 vCPUs, summing to 18 s.", "Its runs, timed or not, include those on the perfect crystal, and the semilocal search for the defect's structures."]}}